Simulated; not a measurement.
{"formula": "Sr2Ag2US6", "space_group": "C2/m", "property": "relaxed structure and formation energy", "method": {"name": "r²SCAN+rVV10", "program": "dft", "known_error": "On compounds of Pa to Cm in our tests, with or without rVV10, it missed over 50 measured formation enthalpies by 0.07 to 0.08 eV per atom and 147 volumes by 2.2% on average. Its competing phases and elements may have used any of our builds. Put on one zero, their energies agreed within 0.13 meV per atom in nine of ten, but about one magnetic run in fifty ended in another state."}, "notes": ["A learned potential took the relaxation's first steps, and DFT finished it. No distortion of lower symmetry was looked for, except any that an order of spins or orbitals brings, so the crystal may be unstable against one.", "The values with spin–orbit coupling rest on a further run, with no atom moved. All the others leave it out. With Pa to Cm we haven't tested the coupling's effect on the formation energy against measurement, and it can differ much between functionals and between programs.", "The hull is built from a list of measured and predicted phases of these elements, in the same method. Most of those were relaxed by a learned potential and then loosely by DFT, which in a few left the potential's cell as it was.", "In our tests the cohesive energies of 22 transition metals missed by 0.4 eV per atom on average, and a compound carries its elements' errors in proportion.", "In our tests the cohesive energies of Th to Cm missed by up to 1 eV per atom.", "A label such as S1 counts that element's sites, in the structure's order.", "Our list of phases has no other structure of this formula, so none was compared.", "Uranium has no stable isotope, so this crystal is radioactive.", "r²SCAN+rVV10 puts Cu's and Ag's filled d levels too high, so such a compound's gap is typically 0.6 to 1.1 eV too narrow, and can close.", "With spin–orbit coupling a gap in r²SCAN+rVV10 is usually too narrow, so it needn't be nearer the real one than the gap without."], "caution": "Some of these results are doubtful; see the notes after them.", "values": {"formation_energy_eV_per_atom": -1.391, "energy_above_hull_meV_per_atom": 58, "cohesive_energy_eV_per_atom": 4.54, "band_gap_eV": 0.47, "gap_is_direct": true, "least_direct_gap_eV": 0.47, "density_g_per_cm3": 4.79, "volume_Å3_per_atom": 25.88, "magnetic_order": "none", "formation_energy_with_spin_orbit_eV_per_atom": -1.405, "band_gap_with_spin_orbit_eV": 0.33, "least_direct_gap_with_spin_orbit_eV": 0.36, "dimensions_of_bonding": 3, "is_polar": false, "nearest_neighbours_Å": {"Ag–S": 2.46, "U–S": 2.56, "Sr–S": 2.95}, "neighbours": {"Ag": "4 S (2 at 2.46 and 2 at 2.69 Å) and 1 Ag at 3.07 Å [AgS₄, with angles of 94, 95, 111 and 164°]", "Sr": "6 S (4 at 2.95 and 2 at 2.96 Å) [SrS₆ octahedron, angles 73 to 99°]", "U": "6 S (2 at 2.56 and 4 at 2.60 Å) [US₆ octahedron, angles 86 to 94°]", "S1": "1 U at 2.56 Å, 2 Ag at 2.69 Å and 2 Sr at 2.95 Å", "S2": "1 Ag at 2.46 Å, 1 U at 2.60 Å and 2 Sr at 2.95 and 2.96 Å"}, "shortest_distances_of_other_pairs_Å": {"Ag–U": 3.48}, "lowest_mixture_of_other_formulas": [{"formula": "Ag5US6", "space_group": "C2/m", "share_of_atoms": 0.364, "formation_energy_eV_per_atom": -0.544, "structure_is_from": "Alexandria"}, {"formula": "SrS", "space_group": "Fm-3m", "share_of_atoms": 0.303, "formation_energy_eV_per_atom": -2.489, "structure_is_from": "the Materials Project"}, {"formula": "SrU2S5", "space_group": "P2_1/c", "share_of_atoms": 0.242, "formation_energy_eV_per_atom": -2.016, "structure_is_from": "the Materials Project"}, {"formula": "AgS2", "space_group": "Pa-3", "share_of_atoms": 0.091, "formation_energy_eV_per_atom": -0.093, "structure_is_by_analogy": true}], "energy_above_that_mixture_meV_per_atom": 58}, "structure": {"cell": {"a": 7.354, "b": 12.718, "c": 6.259, "beta": 103.42}, "sites": [["Ag", "4g", 0, 0.1205, 0], ["Sr", "4h", 0, 0.3317, 0.5], ["U", "2c", 0, 0, 0.5], ["S", "4i", 0.2505, 0, 0.2767], ["S", "8j", 0.1957, 0.1477, 0.7345]], "relaxed_in": "r²SCAN+rVV10", "before_relaxation": {"source": "a calculated one from the Alexandria database", "space_group": "C2/m", "cell": {"a": 7.437, "b": 12.852, "c": 6.41, "beta": 100.71}, "sites": [["Ag", "4g", 0, 0.1161, 0], ["Sr", "4h", 0, 0.3327, 0.5], ["U", "2c", 0, 0, 0.5], ["S", "4i", 0.2541, 0, 0.2784], ["S", "8j", 0.1854, 0.1474, 0.7243]]}}, "notes_on_the_results": {"notes": ["With a gap as narrow as this crystal's, r²SCAN+rVV10 can put the wrong valley lowest, as it does in Ge.", "Through its 4 S, Ag shares edges with 1 Ag and 2 U, and corners with 8 Sr. Through its 6 S, Sr shares edges with 3 Sr and 3 U, and corners with 8 Ag. Through its 6 S, U shares edges with 4 Ag and 6 Sr.", "The formation energy is relative to fcc Ag, fcc Sr (ferromagnetic in r²SCAN+rVV10, unlike the real metal; the moments lower that metal by about 8 meV per Sr atom), α-U and orthorhombic S₈.", "No moments survive from a start with parallel spins.", "The band gap is direct, at the zone-boundary point k = (0, 1, 0.5). Here k is in the reciprocal axes of the conventional cell.", "Spin–orbit coupling changes the gap by at most a third, and on average narrows the direct gaps by under a third of the least one, so the bands are taken not to be inverted by it."]}, "run_times": {"relaxation_and_ground_state": ["The learned potential PET-OMat, first guess at the structure, which DFT may not use (11 atoms): 13 s on 4 vCPUs (AMD EPYC).", "r²SCAN+rVV10 single point, 2 runs (11 atoms): 15 s (40 k-points) and 25 s (36 k-points, spin-polarised) on 4 vCPUs (Intel Xeon).", "r²SCAN+rVV10 single point, 2 runs (11 atoms): 5 s (150 k-points) and 16 s (192 k-points) on 16 vCPUs.", "r²SCAN+rVV10 relaxation (11 atoms, 80 k-points, 8 steps): 51 s on 16 vCPUs (AMD EPYC).", "r²SCAN+rVV10 single point with band energies, 3 runs (11 atoms, 80 k-points): from 6 s (bands at 20 k-points) to 9 s (bands at 158 k-points) on 16 vCPUs, summing to 22 s.", "r²SCAN+rVV10+SOC single point with band energies, 2 runs (11 atoms, 40 k-points): 12 s (with a search for the band edges over many further k-points) and 14 s (bands at 10 k-points) on 16 vCPUs.", "Together these used 36 vCPU-minutes."]}}